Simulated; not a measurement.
{"material": "amorphous P₀.₇Y₀.₃O₁.₆N₀.₄ on GaN", "family": "amorphous insulators on GaN and silicon carbide", "design": {"channel": "GaN", "host": "P", "guest": "Y", "share": 0.3, "nitrogen": 0.2}, "what": "one periodic stack of amorphous P₀.₇Y₀.₃O₁.₆N₀.₄ and GaN(0001), with two interfaces", "formula": "Ga120Y12H18N138O70P28", "method": "Quenched from the melt with the learned potential PET-MAD, and partly relaxed in r²SCAN with the channel's inner planes held. The barriers use this stack's line-up, HSE06 edges for the channel, and dielectric-dependent PBE0 edges for the vibrating glass. The channel is two mirrored halves, whose backs are capped with hydrogen and face each other across a gap.", "check_against_measurements": {"summary": "Barriers for holes were compared with 18 photoemission values from three groups, mostly of simple oxides on GaN. A change of insulator within one group's values was 0.63 eV off, against 1.03 eV for predicting no change, but among the metal oxides alone it was hardly better than predicting no change. Barriers for electrons failed the same check (1.6 eV off, no better than no change), and oxynitrides, the interface's own dipole and the other properties are unchecked.", "properties": {"barrier for holes": {"bar": "missed, with an error in a change of 0.63 eV, where 0.5 was allowed and predicting no change gives 1.03", "least_change_taken_as_resolved": "0.65 eV"}}, "failed": {"barrier for electrons": "an error in a change of 1.63 eV, against a bar of 0.50 and 1.60 for predicting no change"}}, "known_limit": "Against 12 measured cases on GaN and SiC, ten of this method's conduction edges were within about 0.8 eV, as often high as low. MgO's was about 3 eV too low, and that of an oxide of Al and Ti 1.5 eV too high. So a change in the barrier for electrons between insulators was no better than predicting none.", "caveats": ["By our own rule, a cell is partly crystallised if its cations' strongest Bragg peak is over half a perfect crystal's. Glassy ones have 0.15 to 0.4 of it, and some lie between.", "The hybrid's gaps of these glasses can miss those of real films by about 2 eV either way. Silica's is 9.9 eV against a measured 8.9 (Afanas'ev and Stesmans, 2000), and MgO's barriers on GaN are 2.3 eV for holes and 0.1 for electrons, against a measured 1.2 and 2.8 (Supardan and colleagues, 2019)."], "quench_ps": 13.8, "partly_crystallised": false, "strongest_bragg_peak_of_the_cations": 0.221, "barriers_ev": {"electrons": 3.616, "holes": 0.698}, "r2scan_gap_at_one_k_point_ev": 1.632, "largest_force_left_ev_angstrom": 0.122, "structure_from_learned_potential": {"lattice_angstrom": [[9.567, 5.524, 0.0], [-9.567, 5.524, 0.0], [0.0, 0.0, 47.003]], "sites_fractional": [["Ga", 0.0249, 0.5132, 0.599], ["Ga", 0.1596, 0.8362, 0.5968], ["Ga", 0.0001, 0.0028, 0.5953], ["Ga", 0.1713, 0.337, 0.5986], ["Ga", 0.3234, 0.6637, 0.5957], ["Ga", 0.3297, 0.1677, 0.5957], ["Ga", 0.5018, 0.4982, 0.5944], ["Ga", 0.6594, 0.8242, 0.5981], ["Ga", 0.4995, 0.0071, 0.5975], ["Ga", 0.673, 0.337, 0.597], ["Ga", 0.8356, 0.6755, 0.5947], ["Ga", 0.8315, 0.1616, 0.5967], ["N", 0.1668, 0.6787, 0.5806], ["N", 0.3309, 0.0003, 0.5842], ["N", 0.1666, 0.1714, 0.5818], ["N", 0.3354, 0.5008, 0.5829], ["N", 0.4957, 0.836, 0.5854], ["N", 0.5034, 0.3307, 0.5835], ["N", 0.6658, 0.6655, 0.5817], ["N", 0.8269, 0.9929, 0.5837], ["N", 0.6685, 0.1687, 0.5835], ["N", 0.844, 0.5058, 0.5867], ["N", 0.0013, 0.8399, 0.581], ["N", 0.0001, 0.3335, 0.5858], ["Ga", 0.1662, 0.6683, 0.5405], ["Ga", 0.3324, 0.9991, 0.542], ["Ga", 0.1666, 0.1676, 0.5412], ["Ga", 0.333, 0.4994, 0.5415], ["Ga", 0.4994, 0.8338, 0.5425], ["Ga", 0.5003, 0.3325, 0.5415], ["Ga", 0.6667, 0.6672, 0.5409], ["Ga", 0.8324, 0.9983, 0.5419], ["Ga", 0.6668, 0.1667, 0.5417], ["Ga", 0.8357, 0.501, 0.5426], ["Ga", 0.0012, 0.8347, 0.5406], ["Ga", 0.0005, 0.3335, 0.5426], ["N", 0.0, 0.5, 0.5281], ["N", 0.1667, 0.8333, 0.5281], ["N", 0.0, 0.0, 0.5281], ["N", 0.1667, 0.3333, 0.5281], ["N", 0.3333, 0.6667, 0.5281], ["N", 0.3333, 0.1667, 0.5281], ["N", 0.5, 0.5, 0.5281], ["N", 0.6667, 0.8333, 0.5281], ["N", 0.5, 0.0, 0.5281], ["N", 0.6667, 0.3333, 0.5281], ["N", 0.8333, 0.6667, 0.5281], ["N", 0.8333, 0.1667, 0.5281], ["Ga", 0.0, 0.5, 0.4864], ["Ga", 0.1667, 0.8333, 0.4864], ["Ga", 0.0, 0.0, 0.4864], ["Ga", 0.1667, 0.3333, 0.4864], ["Ga", 0.3333, 0.6667, 0.4864], ["Ga", 0.3333, 0.1667, 0.4864], ["Ga", 0.5, 0.5, 0.4864], ["Ga", 0.6667, 0.8333, 0.4864], ["Ga", 0.5, 0.0, 0.4864], ["Ga", 0.6667, 0.3333, 0.4864], ["Ga", 0.8333, 0.6667, 0.4864], ["Ga", 0.8333, 0.1667, 0.4864], ["N", 0.1667, 0.6667, 0.4728], ["N", 0.3333, 1.0, 0.4728], ["N", 0.1667, 0.1667, 0.4728], ["N", 0.3333, 0.5, 0.4728], ["N", 0.5, 0.8333, 0.4728], ["N", 0.5, 0.3333, 0.4728], ["N", 0.6667, 0.6667, 0.4728], ["N", 0.8333, 1.0, 0.4728], ["N", 0.6667, 0.1667, 0.4728], ["N", 0.8333, 0.5, 0.4728], ["N", 0.0, 0.8333, 0.4728], ["N", 1.0, 0.3333, 0.4728], ["Ga", 0.1667, 0.6667, 0.4312], ["Ga", 0.3333, 1.0, 0.4312], ["Ga", 0.1667, 0.1667, 0.4312], ["Ga", 0.3333, 0.5, 0.4312], ["Ga", 0.5, 0.8333, 0.4312], ["Ga", 0.5, 0.3333, 0.4312], ["Ga", 0.6667, 0.6667, 0.4312], ["Ga", 0.8333, 1.0, 0.4312], ["Ga", 0.6667, 0.1667, 0.4312], ["Ga", 0.8333, 0.5, 0.4312], ["Ga", 0.0, 0.8333, 0.4312], ["Ga", 1.0, 0.3333, 0.4312], ["N", 0.0, 0.5, 0.4175], ["N", 0.1667, 0.8333, 0.4175], ["N", 0.0, 0.0, 0.4175], ["N", 0.1667, 0.3333, 0.4175], ["N", 0.3333, 0.6667, 0.4175], ["N", 0.3333, 0.1667, 0.4175], ["N", 0.5, 0.5, 0.4175], ["N", 0.6667, 0.8333, 0.4175], ["N", 0.5, 0.0, 0.4175], ["N", 0.6667, 0.3333, 0.4175], ["N", 0.8333, 0.6667, 0.4175], ["N", 0.8333, 0.1667, 0.4175], ["Ga", 0.0, 0.5, 0.3759], ["Ga", 0.1667, 0.8333, 0.3759], ["Ga", 0.0, 0.0, 0.3759], ["Ga", 0.1667, 0.3333, 0.3759], ["Ga", 0.3333, 0.6667, 0.3759], ["Ga", 0.3333, 0.1667, 0.3759], ["Ga", 0.5, 0.5, 0.3759], ["Ga", 0.6667, 0.8333, 0.3759], ["Ga", 0.5, 0.0, 0.3759], ["Ga", 0.6667, 0.3333, 0.3759], ["Ga", 0.8333, 0.6667, 0.3759], ["Ga", 0.8333, 0.1667, 0.3759], ["N", 0.1667, 0.6667, 0.3623], ["N", 0.3333, 1.0, 0.3623], ["N", 0.1667, 0.1667, 0.3623], ["N", 0.3333, 0.5, 0.3623], ["N", 0.5, 0.8333, 0.3623], ["N", 0.5, 0.3333, 0.3623], ["N", 0.6667, 0.6667, 0.3623], ["N", 0.8333, 1.0, 0.3623], ["N", 0.6667, 0.1667, 0.3623], ["N", 0.8333, 0.5, 0.3623], ["N", 0.0, 0.8333, 0.3623], ["N", 1.0, 0.3333, 0.3623], ["H", 0.3333, 1.0, 0.3406], ["H", 0.1667, 0.1667, 0.3406], ["H", 0.3333, 0.5, 0.3406], ["H", 0.5, 0.8333, 0.3406], ["H", 0.6667, 0.6667, 0.3406], ["H", 0.6667, 0.1667, 0.3406], ["H", 0.8333, 0.5, 0.3406], ["H", 0.0, 0.8333, 0.3406], ["H", 1.0, 0.3333, 0.3406], ["Ga", 0.0061, 0.5069, 0.9998], ["Ga", 0.1753, 0.841, 0.9993], ["Ga", 0.0059, 0.0038, 0.0013], ["Ga", 0.1695, 0.3371, 0.004], ["Ga", 0.3364, 0.6685, 0.9997], ["Ga", 0.3385, 0.1709, 0.0009], ["Ga", 0.5074, 0.5089, 0.0007], ["Ga", 0.6686, 0.8387, 0.9975], ["Ga", 0.4993, 0.0014, 0.9994], ["Ga", 0.6784, 0.335, 0.9986], ["Ga", 0.8368, 0.6716, 0.0024], ["Ga", 0.8417, 0.1695, 0.0008], ["N", 0.1734, 0.6736, 0.013], ["N", 0.3386, 0.0053, 0.0146], ["N", 0.1732, 0.1707, 0.0149], ["N", 0.3375, 0.5033, 0.0143], ["N", 0.5001, 0.8367, 0.0133], ["N", 0.51, 0.3395, 0.0114], ["N", 0.672, 0.6751, 0.0143], ["N", 0.8359, 0.9999, 0.0135], ["N", 0.6702, 0.1648, 0.0125], ["N", 0.8362, 0.5038, 0.0137], ["N", 0.0078, 0.8381, 0.0133], ["N", 0.0012, 0.3374, 0.0149], ["Ga", 0.168, 0.6678, 0.0549], ["Ga", 0.3341, 0.0001, 0.0556], ["Ga", 0.1677, 0.1667, 0.056], ["Ga", 0.3344, 0.5012, 0.0558], ["Ga", 0.5002, 0.8339, 0.0548], ["Ga", 0.5019, 0.3345, 0.0546], ["Ga", 0.6674, 0.6686, 0.0554], ["Ga", 0.8327, 0.9989, 0.0551], ["Ga", 0.6667, 0.1659, 0.0549], ["Ga", 0.8335, 0.5, 0.0553], ["Ga", 0.0019, 0.8343, 0.0553], ["Ga", 0.9993, 0.3338, 0.056], ["N", 0.0, 0.5, 0.0689], ["N", 0.1667, 0.8333, 0.0689], ["N", 0.0, 0.0, 0.0689], ["N", 0.1667, 0.3333, 0.0689], ["N", 0.3333, 0.6667, 0.0689], ["N", 0.3333, 0.1667, 0.0689], ["N", 0.5, 0.5, 0.0689], ["N", 0.6667, 0.8333, 0.0689], ["N", 0.5, 0.0, 0.0689], ["N", 0.6667, 0.3333, 0.0689], ["N", 0.8333, 0.6667, 0.0689], ["N", 0.8333, 0.1667, 0.0689], ["Ga", 0.0, 0.5, 0.1105], ["Ga", 0.1667, 0.8333, 0.1105], ["Ga", 0.0, 0.0, 0.1105], ["Ga", 0.1667, 0.3333, 0.1105], ["Ga", 0.3333, 0.6667, 0.1105], ["Ga", 0.3333, 0.1667, 0.1105], ["Ga", 0.5, 0.5, 0.1105], ["Ga", 0.6667, 0.8333, 0.1105], ["Ga", 0.5, 0.0, 0.1105], ["Ga", 0.6667, 0.3333, 0.1105], ["Ga", 0.8333, 0.6667, 0.1105], ["Ga", 0.8333, 0.1667, 0.1105], ["N", 0.1667, 0.6667, 0.1241], ["N", 0.3333, 1.0, 0.1241], ["N", 0.1667, 0.1667, 0.1241], ["N", 0.3333, 0.5, 0.1241], ["N", 0.5, 0.8333, 0.1241], ["N", 0.5, 0.3333, 0.1241], ["N", 0.6667, 0.6667, 0.1241], ["N", 0.8333, 1.0, 0.1241], ["N", 0.6667, 0.1667, 0.1241], ["N", 0.8333, 0.5, 0.1241], ["N", 0.0, 0.8333, 0.1241], ["N", 1.0, 0.3333, 0.1241], ["Ga", 0.1667, 0.6667, 0.1658], ["Ga", 0.3333, 1.0, 0.1658], ["Ga", 0.1667, 0.1667, 0.1658], ["Ga", 0.3333, 0.5, 0.1658], ["Ga", 0.5, 0.8333, 0.1658], ["Ga", 0.5, 0.3333, 0.1658], ["Ga", 0.6667, 0.6667, 0.1658], ["Ga", 0.8333, 1.0, 0.1658], ["Ga", 0.6667, 0.1667, 0.1658], ["Ga", 0.8333, 0.5, 0.1658], ["Ga", 0.0, 0.8333, 0.1658], ["Ga", 1.0, 0.3333, 0.1658], ["N", 0.0, 0.5, 0.1794], ["N", 0.1667, 0.8333, 0.1794], ["N", 0.0, 0.0, 0.1794], ["N", 0.1667, 0.3333, 0.1794], ["N", 0.3333, 0.6667, 0.1794], ["N", 0.3333, 0.1667, 0.1794], ["N", 0.5, 0.5, 0.1794], ["N", 0.6667, 0.8333, 0.1794], ["N", 0.5, 0.0, 0.1794], ["N", 0.6667, 0.3333, 0.1794], ["N", 0.8333, 0.6667, 0.1794], ["N", 0.8333, 0.1667, 0.1794], ["Ga", 0.0, 0.5, 0.221], ["Ga", 0.1667, 0.8333, 0.221], ["Ga", 0.0, 0.0, 0.221], ["Ga", 0.1667, 0.3333, 0.221], ["Ga", 0.3333, 0.6667, 0.221], ["Ga", 0.3333, 0.1667, 0.221], ["Ga", 0.5, 0.5, 0.221], ["Ga", 0.6667, 0.8333, 0.221], ["Ga", 0.5, 0.0, 0.221], ["Ga", 0.6667, 0.3333, 0.221], ["Ga", 0.8333, 0.6667, 0.221], ["Ga", 0.8333, 0.1667, 0.221], ["N", 0.1667, 0.6667, 0.2346], ["N", 0.3333, 1.0, 0.2346], ["N", 0.1667, 0.1667, 0.2346], ["N", 0.3333, 0.5, 0.2346], ["N", 0.5, 0.8333, 0.2346], ["N", 0.5, 0.3333, 0.2346], ["N", 0.6667, 0.6667, 0.2346], ["N", 0.8333, 1.0, 0.2346], ["N", 0.6667, 0.1667, 0.2346], ["N", 0.8333, 0.5, 0.2346], ["N", 0.0, 0.8333, 0.2346], ["N", 1.0, 0.3333, 0.2346], ["H", 0.3333, 1.0, 0.2563], ["H", 0.1667, 0.1667, 0.2563], ["H", 0.3333, 0.5, 0.2563], ["H", 0.5, 0.8333, 0.2563], ["H", 0.6667, 0.6667, 0.2563], ["H", 0.6667, 0.1667, 0.2563], ["H", 0.8333, 0.5, 0.2563], ["H", 0.0, 0.8333, 0.2563], ["H", 1.0, 0.3333, 0.2563], ["O", 0.9611, 0.0083, 0.715], ["O", 0.5602, 0.8389, 0.7699], ["O", 0.9065, 0.3486, 0.9212], ["Y", 0.146, 0.4799, 0.9254], ["N", 0.7881, 0.0505, 0.7858], ["O", 0.1419, 0.4934, 0.7301], ["O", 0.0815, 0.8211, 0.8769], ["O", 0.9079, 0.6094, 0.6592], ["N", 0.1657, 0.3844, 0.8285], ["O", 0.3309, 0.6398, 0.8046], ["N", 0.0458, 0.0154, 0.8847], ["O", 0.0351, 0.0506, 0.9623], ["P", 0.7887, 0.1017, 0.6663], ["O", 0.8516, 0.758, 0.6303], ["O", 0.3504, 0.644, 0.9595], ["O", 0.1067, 0.8208, 0.6361], ["O", 0.6357, 0.5047, 0.7701], ["N", 0.6244, 0.8343, 0.9584], ["P", 0.1682, 0.1608, 0.6469], ["O", 0.5406, 0.7302, 0.8637], ["O", 0.7265, 0.96, 0.6799], ["P", 0.0671, 0.9864, 0.6967], ["N", 0.9643, 0.8472, 0.6794], ["O", 0.0563, 0.2453, 0.7673], ["O", 0.2593, 0.0225, 0.8213], ["O", 0.1701, 0.717, 0.7092], ["O", 0.4501, 0.2663, 0.8141], ["P", 0.5068, 0.6804, 0.95], ["Y", 0.6566, 0.3502, 0.795], ["Y", 0.3587, 0.6337, 0.7539], ["O", 0.9293, 0.4899, 0.7082], ["O", 0.1635, 0.9709, 0.7175], ["O", 0.3503, 0.8445, 0.7598], ["O", 0.3084, 0.7599, 0.6655], ["P", 0.5299, 0.615, 0.652], ["P", 0.3388, 0.023, 0.9476], ["N", 0.818, 0.5223, 0.9269], ["P", 0.5823, 0.1859, 0.6556], ["O", 0.8277, 0.1645, 0.7338], ["O", 0.8788, 0.1523, 0.9607], ["P", 0.5187, 0.7627, 0.8943], ["O", 0.3858, 0.9615, 0.7002], ["O", 0.2143, 0.8876, 0.9603], ["Y", 0.7262, 0.4765, 0.6854], ["O", 0.7143, 0.5118, 0.8696], ["P", 0.8707, 0.4264, 0.9435], ["O", 0.7558, 0.6149, 0.723], ["O", 0.346, 0.1535, 0.9617], ["P", 0.8491, 0.6696, 0.9333], ["O", 0.9298, 0.2107, 0.677], ["P", 0.6144, 0.5263, 0.7392], ["O", 0.3329, 0.034, 0.9158], ["O", 0.7854, 0.5399, 0.8204], ["Y", 0.6577, 0.6372, 0.8389], ["P", 0.1039, 0.6825, 0.8723], ["O", 0.7007, 0.0797, 0.8478], ["P", 0.0279, 0.1769, 0.9511], ["O", 0.4144, 0.7513, 0.7122], ["P", 0.3112, 0.4944, 0.8117], ["O", 0.5831, 0.7506, 0.6343], ["N", 0.9733, 0.5621, 0.8568], ["P", 0.0832, 0.5512, 0.7077], ["O", 0.2962, 0.1558, 0.6347], ["O", 0.0306, 0.042, 0.634], ["O", 0.7388, 0.3157, 0.9614], ["P", 0.3332, 0.8097, 0.6979], ["O", 0.8554, 0.8011, 0.8575], ["O", 0.7797, 0.0942, 0.6338], ["Y", 0.4616, 0.8773, 0.8447], ["P", 0.1853, 0.341, 0.8604], ["O", 0.383, 0.1223, 0.7705], ["P", 0.7696, 0.1544, 0.7634], ["O", 0.6858, 0.1615, 0.6749], ["O", 0.1413, 0.319, 0.9645], ["O", 0.0166, 0.2183, 0.8659], ["O", 0.1798, 0.3009, 0.6378], ["O", 0.6775, 0.3203, 0.6378], ["P", 0.9634, 0.7632, 0.6513], ["N", 0.38, 0.57, 0.6646], ["O", 0.5213, 0.5569, 0.9625], ["Y", 0.2772, 0.0724, 0.8698], ["O", 0.7776, 0.8456, 0.7556], ["P", 0.8115, 0.4887, 0.8503], ["N", 0.1914, 0.567, 0.6265], ["O", 0.5508, 0.384, 0.723], ["N", 0.1647, 0.1393, 0.681], ["O", 0.4965, 0.9792, 0.8032], ["O", 0.4782, 0.0229, 0.9581], ["Y", 0.3713, 0.1482, 0.7204], ["P", 0.7225, 0.8864, 0.7805], ["Y", 0.7508, 0.8127, 0.7081], ["O", 0.6756, 0.1988, 0.8935], ["O", 0.1315, 0.6457, 0.9017], ["N", 0.0648, 0.2151, 0.9188], ["O", 0.5955, 0.07, 0.7551], ["P", 0.9803, 0.1116, 0.8931], ["O", 0.2484, 0.256, 0.7394], ["P", 0.4892, 0.9371, 0.7728], ["O", 0.4925, 0.1005, 0.8566], ["Y", 0.6763, 0.062, 0.9272], ["O", 0.2397, 0.759, 0.8552], ["N", 0.8762, 0.7838, 0.9118], ["Y", 0.8962, 0.2333, 0.8199], ["Y", 0.0398, 0.2357, 0.7175], ["O", 0.2057, 0.1706, 0.7917], ["O", 0.5167, 0.235, 0.678], ["N", 0.0113, 0.5173, 0.9609], ["P", 0.9521, 0.8484, 0.8824], ["O", 0.8482, 0.7183, 0.9634], ["N", 0.4935, 0.6471, 0.916], ["P", 0.2063, 0.2787, 0.7695], ["O", 0.266, 0.2636, 0.8638], ["O", 0.5327, 0.6039, 0.7353], ["P", 0.6542, 0.1782, 0.8619], ["O", 0.2202, 0.4523, 0.8824], ["O", 0.6338, 0.6311, 0.6759], ["P", 0.2584, 0.5964, 0.6569], ["O", 0.7016, 0.808, 0.8079], ["N", 0.3098, 0.434, 0.7797], ["O", 0.5257, 0.4967, 0.6334], ["N", 0.8084, 0.2881, 0.7812], ["N", 0.5121, 0.8969, 0.897], ["O", 0.4958, 0.0599, 0.6368], ["N", 0.7505, 0.3204, 0.8429], ["P", 0.3303, 0.1393, 0.7997], ["O", 0.4366, 0.5107, 0.8282], ["O", 0.8252, 0.0333, 0.8984], ["O", 0.1289, 0.5127, 0.6784]]}, "structure_after_r2scan": {"lattice_angstrom": [[9.567, 5.524, 0.0], [-9.567, 5.524, 0.0], [0.0, 0.0, 47.003]], "sites_fractional": [["Ga", 0.0219, 0.5088, 0.5994], ["Ga", 0.1556, 0.8314, 0.5972], ["Ga", 0.9976, 0.9993, 0.5953], ["Ga", 0.1685, 0.3336, 0.5994], ["Ga", 0.3207, 0.6594, 0.5963], ["Ga", 0.3271, 0.1642, 0.596], ["Ga", 0.4991, 0.4947, 0.5944], ["Ga", 0.656, 0.8199, 0.5986], ["Ga", 0.4966, 0.0034, 0.5977], ["Ga", 0.6701, 0.3331, 0.5973], ["Ga", 0.8325, 0.6714, 0.5945], ["Ga", 0.8282, 0.1572, 0.5969], ["N", 0.1648, 0.6753, 0.5808], ["N", 0.3276, 0.9965, 0.5843], ["N", 0.1644, 0.1688, 0.5818], ["N", 0.3325, 0.497, 0.583], ["N", 0.4933, 0.8327, 0.5855], ["N", 0.501, 0.3273, 0.5834], ["N", 0.663, 0.6624, 0.5816], ["N", 0.8243, 0.9892, 0.5837], ["N", 0.6659, 0.1653, 0.5834], ["N", 0.8411, 0.502, 0.5865], ["N", 0.9988, 0.8366, 0.581], ["N", 0.9974, 0.3291, 0.5858], ["Ga", 0.1661, 0.6682, 0.5408], ["Ga", 0.3319, 0.9987, 0.5423], ["Ga", 0.1665, 0.1676, 0.5414], ["Ga", 0.3325, 0.4989, 0.5417], ["Ga", 0.499, 0.8335, 0.5427], ["Ga", 0.5, 0.3321, 0.5417], ["Ga", 0.6664, 0.667, 0.541], ["Ga", 0.832, 0.9978, 0.542], ["Ga", 0.6665, 0.1663, 0.5419], ["Ga", 0.8355, 0.5005, 0.5428], ["Ga", 0.001, 0.8345, 0.5407], ["Ga", 0.0003, 0.3329, 0.5429], ["N", 0.0, 0.5, 0.5281], ["N", 0.1667, 0.8333, 0.5281], ["N", 0.0, 0.0, 0.5281], ["N", 0.1667, 0.3333, 0.5281], ["N", 0.3333, 0.6667, 0.5281], ["N", 0.3333, 0.1667, 0.5281], ["N", 0.5, 0.5, 0.5281], ["N", 0.6667, 0.8333, 0.5281], ["N", 0.5, 0.0, 0.5281], ["N", 0.6667, 0.3333, 0.5281], ["N", 0.8333, 0.6667, 0.5281], ["N", 0.8333, 0.1667, 0.5281], ["Ga", 0.0, 0.5, 0.4864], ["Ga", 0.1667, 0.8333, 0.4864], ["Ga", 0.0, 0.0, 0.4864], ["Ga", 0.1667, 0.3333, 0.4864], ["Ga", 0.3333, 0.6667, 0.4864], ["Ga", 0.3333, 0.1667, 0.4864], ["Ga", 0.5, 0.5, 0.4864], ["Ga", 0.6667, 0.8333, 0.4864], ["Ga", 0.5, 0.0, 0.4864], ["Ga", 0.6667, 0.3333, 0.4864], ["Ga", 0.8333, 0.6667, 0.4864], ["Ga", 0.8333, 0.1667, 0.4864], ["N", 0.1667, 0.6667, 0.4728], ["N", 0.3333, 1.0, 0.4728], ["N", 0.1667, 0.1667, 0.4728], ["N", 0.3333, 0.5, 0.4728], ["N", 0.5, 0.8333, 0.4728], ["N", 0.5, 0.3333, 0.4728], ["N", 0.6667, 0.6667, 0.4728], ["N", 0.8333, 1.0, 0.4728], ["N", 0.6667, 0.1667, 0.4728], ["N", 0.8333, 0.5, 0.4728], ["N", 0.0, 0.8333, 0.4728], ["N", 1.0, 0.3333, 0.4728], ["Ga", 0.1667, 0.6667, 0.4312], ["Ga", 0.3333, 1.0, 0.4312], ["Ga", 0.1667, 0.1667, 0.4312], ["Ga", 0.3333, 0.5, 0.4312], ["Ga", 0.5, 0.8333, 0.4312], ["Ga", 0.5, 0.3333, 0.4312], ["Ga", 0.6667, 0.6667, 0.4312], ["Ga", 0.8333, 1.0, 0.4312], ["Ga", 0.6667, 0.1667, 0.4312], ["Ga", 0.8333, 0.5, 0.4312], ["Ga", 0.0, 0.8333, 0.4312], ["Ga", 1.0, 0.3333, 0.4312], ["N", 0.0, 0.5, 0.4175], ["N", 0.1667, 0.8333, 0.4175], ["N", 0.0, 0.0, 0.4175], ["N", 0.1667, 0.3333, 0.4175], ["N", 0.3333, 0.6667, 0.4175], ["N", 0.3333, 0.1667, 0.4175], ["N", 0.5, 0.5, 0.4175], ["N", 0.6667, 0.8333, 0.4175], ["N", 0.5, 0.0, 0.4175], ["N", 0.6667, 0.3333, 0.4175], ["N", 0.8333, 0.6667, 0.4175], ["N", 0.8333, 0.1667, 0.4175], ["Ga", 0.0, 0.5, 0.3759], ["Ga", 0.1667, 0.8333, 0.3759], ["Ga", 0.0, 0.0, 0.3759], ["Ga", 0.1667, 0.3333, 0.3759], ["Ga", 0.3333, 0.6667, 0.3759], ["Ga", 0.3333, 0.1667, 0.3759], ["Ga", 0.5, 0.5, 0.3759], ["Ga", 0.6667, 0.8333, 0.3759], ["Ga", 0.5, 0.0, 0.3759], ["Ga", 0.6667, 0.3333, 0.3759], ["Ga", 0.8333, 0.6667, 0.3759], ["Ga", 0.8333, 0.1667, 0.3759], ["N", 0.1667, 0.6667, 0.3623], ["N", 0.3333, 1.0, 0.3623], ["N", 0.1667, 0.1667, 0.3623], ["N", 0.3333, 0.5, 0.3623], ["N", 0.5, 0.8333, 0.3623], ["N", 0.5, 0.3333, 0.3623], ["N", 0.6667, 0.6667, 0.3623], ["N", 0.8333, 1.0, 0.3623], ["N", 0.6667, 0.1667, 0.3623], ["N", 0.8333, 0.5, 0.3623], ["N", 0.0, 0.8333, 0.3623], ["N", 1.0, 0.3333, 0.3623], ["H", 0.3333, 1.0, 0.3406], ["H", 0.1667, 0.1667, 0.3406], ["H", 0.3333, 0.5, 0.3406], ["H", 0.5, 0.8333, 0.3406], ["H", 0.6667, 0.6667, 0.3406], ["H", 0.6667, 0.1667, 0.3406], ["H", 0.8333, 0.5, 0.3406], ["H", 0.0, 0.8333, 0.3406], ["H", 1.0, 0.3333, 0.3406], ["Ga", 0.0038, 0.505, 0.9994], ["Ga", 0.1733, 0.8387, 0.9993], ["Ga", 0.0036, 0.0016, 0.0012], ["Ga", 0.1672, 0.3348, 0.0035], ["Ga", 0.3346, 0.6664, 0.9996], ["Ga", 0.3367, 0.1686, 0.0007], ["Ga", 0.5051, 0.5062, 0.0009], ["Ga", 0.6659, 0.8354, 0.9971], ["Ga", 0.4973, 0.9995, 0.9992], ["Ga", 0.6769, 0.3337, 0.9985], ["Ga", 0.8349, 0.6696, 0.0024], ["Ga", 0.8391, 0.167, 0.0005], ["N", 0.1717, 0.6716, 0.013], ["N", 0.3369, 0.0034, 0.0147], ["N", 0.1715, 0.1688, 0.0147], ["N", 0.335, 0.5008, 0.0144], ["N", 0.4983, 0.8351, 0.0133], ["N", 0.5081, 0.3373, 0.0116], ["N", 0.67, 0.6728, 0.0144], ["N", 0.8337, 0.9975, 0.0134], ["N", 0.6684, 0.1632, 0.0125], ["N", 0.8346, 0.5023, 0.0139], ["N", 0.0063, 0.8366, 0.0134], ["N", 0.9993, 0.3352, 0.0148], ["Ga", 0.1678, 0.6676, 0.0547], ["Ga", 0.334, 1.0, 0.0555], ["Ga", 0.1676, 0.1667, 0.0558], ["Ga", 0.3339, 0.5008, 0.0556], ["Ga", 0.4999, 0.8338, 0.0546], ["Ga", 0.5017, 0.3342, 0.0544], ["Ga", 0.6671, 0.6685, 0.0553], ["Ga", 0.8323, 0.9987, 0.0549], ["Ga", 0.6664, 0.1656, 0.0547], ["Ga", 0.8333, 0.4999, 0.0552], ["Ga", 0.0017, 0.8342, 0.0552], ["Ga", 0.9991, 0.3336, 0.0557], ["N", 0.0, 0.5, 0.0689], ["N", 0.1667, 0.8333, 0.0689], ["N", 0.0, 0.0, 0.0689], ["N", 0.1667, 0.3333, 0.0689], ["N", 0.3333, 0.6667, 0.0689], ["N", 0.3333, 0.1667, 0.0689], ["N", 0.5, 0.5, 0.0689], ["N", 0.6667, 0.8333, 0.0689], ["N", 0.5, 0.0, 0.0689], ["N", 0.6667, 0.3333, 0.0689], ["N", 0.8333, 0.6667, 0.0689], ["N", 0.8333, 0.1667, 0.0689], ["Ga", 0.0, 0.5, 0.1105], ["Ga", 0.1667, 0.8333, 0.1105], ["Ga", 0.0, 0.0, 0.1105], ["Ga", 0.1667, 0.3333, 0.1105], ["Ga", 0.3333, 0.6667, 0.1105], ["Ga", 0.3333, 0.1667, 0.1105], ["Ga", 0.5, 0.5, 0.1105], ["Ga", 0.6667, 0.8333, 0.1105], ["Ga", 0.5, 0.0, 0.1105], ["Ga", 0.6667, 0.3333, 0.1105], ["Ga", 0.8333, 0.6667, 0.1105], ["Ga", 0.8333, 0.1667, 0.1105], ["N", 0.1667, 0.6667, 0.1241], ["N", 0.3333, 1.0, 0.1241], ["N", 0.1667, 0.1667, 0.1241], ["N", 0.3333, 0.5, 0.1241], ["N", 0.5, 0.8333, 0.1241], ["N", 0.5, 0.3333, 0.1241], ["N", 0.6667, 0.6667, 0.1241], ["N", 0.8333, 1.0, 0.1241], ["N", 0.6667, 0.1667, 0.1241], ["N", 0.8333, 0.5, 0.1241], ["N", 0.0, 0.8333, 0.1241], ["N", 1.0, 0.3333, 0.1241], ["Ga", 0.1667, 0.6667, 0.1658], ["Ga", 0.3333, 1.0, 0.1658], ["Ga", 0.1667, 0.1667, 0.1658], ["Ga", 0.3333, 0.5, 0.1658], ["Ga", 0.5, 0.8333, 0.1658], ["Ga", 0.5, 0.3333, 0.1658], ["Ga", 0.6667, 0.6667, 0.1658], ["Ga", 0.8333, 1.0, 0.1658], ["Ga", 0.6667, 0.1667, 0.1658], ["Ga", 0.8333, 0.5, 0.1658], ["Ga", 0.0, 0.8333, 0.1658], ["Ga", 1.0, 0.3333, 0.1658], ["N", 0.0, 0.5, 0.1794], ["N", 0.1667, 0.8333, 0.1794], ["N", 0.0, 0.0, 0.1794], ["N", 0.1667, 0.3333, 0.1794], ["N", 0.3333, 0.6667, 0.1794], ["N", 0.3333, 0.1667, 0.1794], ["N", 0.5, 0.5, 0.1794], ["N", 0.6667, 0.8333, 0.1794], ["N", 0.5, 0.0, 0.1794], ["N", 0.6667, 0.3333, 0.1794], ["N", 0.8333, 0.6667, 0.1794], ["N", 0.8333, 0.1667, 0.1794], ["Ga", 0.0, 0.5, 0.221], ["Ga", 0.1667, 0.8333, 0.221], ["Ga", 0.0, 0.0, 0.221], ["Ga", 0.1667, 0.3333, 0.221], ["Ga", 0.3333, 0.6667, 0.221], ["Ga", 0.3333, 0.1667, 0.221], ["Ga", 0.5, 0.5, 0.221], ["Ga", 0.6667, 0.8333, 0.221], ["Ga", 0.5, 0.0, 0.221], ["Ga", 0.6667, 0.3333, 0.221], ["Ga", 0.8333, 0.6667, 0.221], ["Ga", 0.8333, 0.1667, 0.221], ["N", 0.1667, 0.6667, 0.2346], ["N", 0.3333, 1.0, 0.2346], ["N", 0.1667, 0.1667, 0.2346], ["N", 0.3333, 0.5, 0.2346], ["N", 0.5, 0.8333, 0.2346], ["N", 0.5, 0.3333, 0.2346], ["N", 0.6667, 0.6667, 0.2346], ["N", 0.8333, 1.0, 0.2346], ["N", 0.6667, 0.1667, 0.2346], ["N", 0.8333, 0.5, 0.2346], ["N", 0.0, 0.8333, 0.2346], ["N", 1.0, 0.3333, 0.2346], ["H", 0.3333, 1.0, 0.2563], ["H", 0.1667, 0.1667, 0.2563], ["H", 0.3333, 0.5, 0.2563], ["H", 0.5, 0.8333, 0.2563], ["H", 0.6667, 0.6667, 0.2563], ["H", 0.6667, 0.1667, 0.2563], ["H", 0.8333, 0.5, 0.2563], ["H", 0.0, 0.8333, 0.2563], ["H", 1.0, 0.3333, 0.2563], ["O", 0.9466, 0.9953, 0.7143], ["O", 0.5434, 0.8233, 0.7698], ["O", 0.9006, 0.3439, 0.9213], ["Y", 0.1407, 0.4743, 0.9252], ["N", 0.7687, 0.0345, 0.7853], ["O", 0.1291, 0.4773, 0.7297], ["O", 0.0732, 0.8126, 0.8775], ["O", 0.8938, 0.5946, 0.659], ["N", 0.1591, 0.3759, 0.829], ["O", 0.3307, 0.6307, 0.8057], ["N", 0.0387, 0.0075, 0.8843], ["O", 0.0286, 0.0449, 0.9623], ["P", 0.7804, 0.0908, 0.6663], ["O", 0.8423, 0.7471, 0.6301], ["O", 0.3445, 0.6369, 0.9598], ["O", 0.0949, 0.8046, 0.636], ["O", 0.6244, 0.4974, 0.771], ["N", 0.6189, 0.8261, 0.9583], ["P", 0.1622, 0.1495, 0.6473], ["O", 0.5234, 0.7122, 0.8637], ["O", 0.7142, 0.9471, 0.679], ["P", 0.0538, 0.972, 0.6968], ["N", 0.9515, 0.8338, 0.6791], ["O", 0.0385, 0.2332, 0.7698], ["O", 0.2423, 0.0055, 0.8214], ["O", 0.1587, 0.7026, 0.7093], ["O", 0.4383, 0.2437, 0.8106], ["P", 0.5004, 0.6722, 0.95], ["Y", 0.6516, 0.346, 0.796], ["Y", 0.3458, 0.6185, 0.7541], ["O", 0.918, 0.4771, 0.7081], ["O", 0.1452, 0.9532, 0.7182], ["O", 0.3316, 0.8243, 0.7596], ["O", 0.2981, 0.7476, 0.6657], ["P", 0.5192, 0.6031, 0.6521], ["P", 0.3346, 0.0173, 0.9477], ["N", 0.8135, 0.5184, 0.9266], ["P", 0.5753, 0.1776, 0.6557], ["O", 0.8072, 0.1468, 0.7335], ["O", 0.8716, 0.146, 0.9607], ["P", 0.508, 0.75, 0.8943], ["O", 0.3708, 0.9484, 0.6999], ["O", 0.2102, 0.8821, 0.9604], ["Y", 0.7158, 0.4635, 0.6865], ["O", 0.702, 0.4978, 0.8696], ["P", 0.8655, 0.4234, 0.9433], ["O", 0.7402, 0.6, 0.7233], ["O", 0.3419, 0.148, 0.9617], ["P", 0.8445, 0.6651, 0.9336], ["O", 0.9216, 0.1973, 0.6773], ["P", 0.5994, 0.512, 0.74], ["O", 0.3287, 0.0268, 0.9159], ["O", 0.7811, 0.5345, 0.821], ["Y", 0.6487, 0.6271, 0.8394], ["P", 0.0959, 0.6747, 0.8726], ["O", 0.6914, 0.0685, 0.8462], ["P", 0.0202, 0.1704, 0.9509], ["O", 0.4047, 0.7406, 0.7123], ["P", 0.3056, 0.4825, 0.8122], ["O", 0.5696, 0.7372, 0.6337], ["N", 0.9641, 0.553, 0.858], ["P", 0.0719, 0.5374, 0.7075], ["O", 0.2915, 0.1479, 0.6347], ["O", 0.026, 0.0307, 0.6339], ["O", 0.7333, 0.3139, 0.9614], ["P", 0.3218, 0.7973, 0.6982], ["O", 0.8462, 0.7921, 0.8578], ["O", 0.7743, 0.0864, 0.6336], ["Y", 0.4502, 0.8621, 0.8439], ["P", 0.1773, 0.3305, 0.8606], ["O", 0.3448, 0.0862, 0.7688], ["P", 0.7484, 0.1369, 0.763], ["O", 0.6797, 0.1534, 0.6747], ["O", 0.1343, 0.3127, 0.9643], ["O", 0.0085, 0.2089, 0.8659], ["O", 0.1718, 0.2891, 0.6382], ["O", 0.6699, 0.3115, 0.6377], ["P", 0.9517, 0.749, 0.6514], ["N", 0.3693, 0.5573, 0.6649], ["O", 0.515, 0.5492, 0.9628], ["Y", 0.2702, 0.062, 0.8693], ["O", 0.7604, 0.8303, 0.7553], ["P", 0.8033, 0.4789, 0.8508], ["N", 0.1857, 0.5576, 0.6263], ["O", 0.5363, 0.3682, 0.7244], ["N", 0.1576, 0.1238, 0.6812], ["O", 0.4765, 0.9631, 0.8029], ["O", 0.4739, 0.0171, 0.9582], ["Y", 0.3519, 0.132, 0.7207], ["P", 0.7048, 0.8706, 0.7803], ["Y", 0.7369, 0.7998, 0.7083], ["O", 0.6701, 0.1876, 0.8924], ["O", 0.1281, 0.6401, 0.9018], ["N", 0.055, 0.2063, 0.9186], ["O", 0.575, 0.0528, 0.7548], ["P", 0.9721, 0.1027, 0.8929], ["O", 0.2252, 0.2392, 0.7404], ["P", 0.4697, 0.9195, 0.7726], ["O", 0.4845, 0.0897, 0.856], ["Y", 0.6685, 0.0534, 0.926], ["O", 0.2295, 0.7506, 0.8549], ["N", 0.8691, 0.7783, 0.9122], ["Y", 0.8881, 0.2209, 0.818], ["Y", 0.0209, 0.2203, 0.7194], ["O", 0.1901, 0.1575, 0.7928], ["O", 0.5097, 0.2257, 0.6781], ["N", 0.0063, 0.5137, 0.9608], ["P", 0.9444, 0.8408, 0.8825], ["O", 0.8434, 0.7109, 0.9638], ["N", 0.4838, 0.6355, 0.9163], ["P", 0.1891, 0.2648, 0.7708], ["O", 0.2576, 0.2526, 0.8637], ["O", 0.5166, 0.5878, 0.7352], ["P", 0.6465, 0.1667, 0.8607], ["O", 0.2133, 0.4414, 0.8829], ["O", 0.6237, 0.6199, 0.6757], ["P", 0.249, 0.5859, 0.6572], ["O", 0.6867, 0.7931, 0.8076], ["N", 0.2956, 0.4214, 0.7798], ["O", 0.5147, 0.4855, 0.6332], ["N", 0.7908, 0.2723, 0.7805], ["N", 0.5041, 0.8857, 0.8966], ["O", 0.4895, 0.0516, 0.6368], ["N", 0.7431, 0.3113, 0.8424], ["P", 0.3103, 0.1165, 0.7986], ["O", 0.4302, 0.4912, 0.8277], ["O", 0.8168, 0.0234, 0.8979], ["O", 0.1175, 0.5008, 0.678]]}, "definitions": "The barrier for holes is the channel's valence edge less the insulator's, and that for electrons is the insulator's conduction edge less the channel's. By our own rule, the glass's valence edge passes over one filled level for every 20 anions, which in oxides usually puts it 0.2 to 0.7 eV under the highest, and with nitrogen can put it further. Its conduction edge passes over up to as many empty levels that are spread over fewer than ten atoms.", "run_times": ["r²SCAN and HSE06 on the channel's crystal (4 atoms): 11 s on 16 vCPUs (Intel Xeon).", "melt, quench and vibrations of the glass with PET-MAD, 6 runs (111 atoms): 2,135 to 3,174 s each on 4 vCPUs (AMD EPYC).", "r²SCAN relaxation of the glass in the DFT code, 4 runs (111 atoms): 310 to 670 s each on 16 vCPUs (AMD EPYC, Intel Xeon).", "levels of the glass in the DFT code, once with HSE06 and twice with dielectric-dependent PBE0, 4 runs (111 atoms): 219 to 534 s each on 16 vCPUs (AMD EPYC, Intel Xeon).", "r²SCAN relaxation of the glass in the DFT code, with no result, 2 runs: 648 to 773 s each on 16 vCPUs (AMD EPYC).", "melt and quench of the insulator on the channel with PET-MAD, 10 runs (296 atoms): 713 to 2,652 s each on 16 vCPUs (AMD EPYC, Intel Xeon).", "r²SCAN relaxation of the stack in the DFT code, 10 runs (386 atoms): 620 to 1,582 s each on 16 vCPUs (AMD EPYC, Intel Xeon)."]}